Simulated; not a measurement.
{"series": "interstitial In in a stack of amorphous SiO₂ on amorphous InGaZnO₄ (model 2), by its depth at interface 1, amorphous InGaZnO₄ under amorphous SiO₂", "what_changes": "its depth, and with it the local bonds and strain, and the potential of any built-in field, which in a glass is an accident of this small cell", "about": "These values are gathered from the members' own records, and the series may have further members that aren't given here. A pair of members is compared in the methods that have both. The methods disagree on it if two put it in opposite orders, each by more than any stated margin, and it's otherwise too close to tell if one is within that margin. Signs are counted likewise. A percentage is null where the mean size is within the margin. Agreement between methods doesn't show that they're right.", "quantities": [{"quantity": "the formation energy of charge +3, in eV, with atoms exchanged with their elements and the Fermi level at the valence edge of amorphous InGaZnO₄"}, {"quantity": "the formation energy of charge +1, in eV, with atoms exchanged with their elements and the Fermi level at the valence edge of amorphous InGaZnO₄"}, {"quantity": "the level +2/+1, in eV over the valence edge of amorphous InGaZnO₄", "methods_and_checks": ["Plane-wave PAW DFT, with waves that fade out about a cutoff of 510 eV and end at 561, the one k-point (¼, ¼, ¼) and 0.01 eV of Gaussian smearing. The meta-GGA r²SCAN and the screened hybrid HSE06 each relaxed all the atoms, at a fixed lattice. Each cell is a periodic stack of 200 to 350 atoms or so, and a charge's images are corrected for in a model of layered dielectrics. Each charge has the lowest form that a search found near that site with the charge kept at the defect. Where a level lies outside the stack's gap, one of its charges is only metastable, and may lie several eV over a form that gives its carrier to the bands. A layer's band edges are calculated apart, in the same functional on a k-mesh, and lined up by the potential at its inner atoms. They are the bulk material's, and lack a thin layer's confinement, though a monolayer's are those of the lone sheet. A crystal's have r²SCAN's shift from spin–orbit coupling, which nothing else has, and a glass's lie in the tails of its bands. Against 10 measured levels of dangling bonds at Si and SiC under SiO₂, HSE06 was 0.58 eV off on average (28% of the gap). That failed our check, as it did no better between like cases than predicting no change. On Si its +1/0 levels were on average 0.31 eV too low (28%), and its 0/−1 levels 0.13 eV too high (12%). On SiC those of a C adatom over a second-layer C, which may not be the measured centre, were 2.01 eV too high (62%). Against 46 measured levels of main-group defects in bulk crystals, placed in the middle of such stacks' channels, HSE06 gave a value for 43, and was 0.13 eV off on average (7% of the gap). That missed our marks, but beat predicting no change between like cases. Against 24 measured levels of transition metals placed likewise, HSE06 was 0.18 eV off on average (13% of the gap). That passed our check. Against 9 measured levels in insulators, which are less surely assigned, HSE06 gave a value for 7, and was 0.54 eV off on average (8% of the insulator's calculated gap), mostly too low. That missed our marks, but beat predicting no change between like cases. Against 36 measured valence offsets at insulators, HSE06 was 0.73 eV off on average (36% of their size), mostly too low. That missed our marks, but beat predicting no change between like cases. HSE06's isotropic hyperfine couplings were a median of 22% from 9 measured ones. That missed our marks, but beat predicting no change between like cases."], "members": [{"member": "in charge +2, 0.6 Å into the amorphous SiO₂ from interface 1, amorphous InGaZnO₄ under amorphous SiO₂; in charge +1, 0.6 Å into the amorphous SiO₂ from interface 1, amorphous InGaZnO₄ under amorphous SiO₂ (started beside O186)", "note": "In HSE06 these two charges are never the lowest together. In HSE06's charge +3 the stack has rebonded well beyond the defect, and an atom over 5 Å away has moved by over 1 Å. Its energy and levels include that rearrangement. A cell of twice the area moves HSE06's energy of charge +3 by +0.22 eV, so the values aren't converged to better than that.", "HSE06": 1.73, "HISS": 2.3, "TASK": 1.15, "r²SCAN": 0.95}, {"member": "in charge +2, 0.6 Å into the amorphous SiO₂ from interface 1, amorphous InGaZnO₄ under amorphous SiO₂; in charge +1, 0.6 Å into the amorphous SiO₂ from interface 1, amorphous InGaZnO₄ under amorphous SiO₂ (started beside O76)", "note": "In HSE06 these two charges are never the lowest together. In HSE06's charge +3 the stack has rebonded well beyond the defect, and an atom over 5 Å away has moved by over 1 Å. Its energy and levels include that rearrangement. A cell of twice the area moves HSE06's energy of charge +3 by +0.22 eV, so the values aren't converged to better than that.", "HSE06": 1.73, "HISS": 2.3, "TASK": 1.15, "r²SCAN": 0.95}, {"member": "in charge +2, 0.7 Å into the amorphous SiO₂ from interface 1, amorphous InGaZnO₄ under amorphous SiO₂; in charge +1, 0.6 Å into the amorphous SiO₂ from interface 1, amorphous InGaZnO₄ under amorphous SiO₂ (started beside O204)", "note": "In HSE06 these two charges are never the lowest together. In HSE06's charge +3 the stack has rebonded well beyond the defect, and an atom over 5 Å away has moved by over 1 Å. Its energy and levels include that rearrangement. A cell of twice the area moves HSE06's energy of charge +3 by +0.22 eV, so the values aren't converged to better than that.", "HSE06": 1.73, "HISS": 2.3, "TASK": 1.14, "r²SCAN": 0.94}, {"member": "in charge +2, 3.0 Å into the amorphous SiO₂ from interface 2, amorphous InGaZnO₄ over amorphous SiO₂; in charge +1, 3.7 Å into the amorphous SiO₂ from interface 2, amorphous InGaZnO₄ over amorphous SiO₂ (started beside O130)", "note": "In HSE06 these two charges are never the lowest together. Its own record counts from the other face of amorphous InGaZnO₄, whose edge differs by -0.05 eV in HSE06. In HSE06 these atoms have left their sites in the clean stack, by up to 1.7 Å: in charge +3, O91, Si172 and O189; in charge +2, O189. The energies and levels of such a charge include that rearrangement. In HSE06's charge +3 the stack has rebonded well beyond the defect, and an atom over 5 Å away has moved by over 1 Å. Its energy and levels include that rearrangement. In HSE06 the far atoms' potential fits the model of charge +3 poorly, so its correction is less sure.", "HSE06": 1.62, "HISS": 2.32, "TASK": 0.67, "r²SCAN": 0.74}], "agreement": {"margin": 0.05, "HISS against HSE06": {"on_each_member's_sign": {"agree": 4, "disagree": 0}, "on_each_pair's_order": {"agree": 0, "disagree": 0, "too_close_to_tell": 6}, "mean_difference": 0.602, "mean_absolute_difference_as_percent_of_the_mean_size": 35.4, "mean_absolute_difference_in_changes_between_members_as_percent_of_their_mean_size": 118.2}, "TASK against HSE06": {"on_each_member's_sign": {"agree": 4, "disagree": 0}, "on_each_pair's_order": {"agree": 3, "disagree": 0, "too_close_to_tell": 3}, "mean_difference": -0.675, "mean_absolute_difference_as_percent_of_the_mean_size": 39.6, "mean_absolute_difference_in_changes_between_members_as_percent_of_their_mean_size": 339.4}, "r²SCAN against HSE06": {"on_each_member's_sign": {"agree": 4, "disagree": 0}, "on_each_pair's_order": {"agree": 3, "disagree": 0, "too_close_to_tell": 3}, "mean_difference": -0.808, "mean_absolute_difference_as_percent_of_the_mean_size": 47.4, "mean_absolute_difference_in_changes_between_members_as_percent_of_their_mean_size": 93.9}}}, {"quantity": "the level +3/+1, in eV over the valence edge of amorphous InGaZnO₄", "methods_and_checks": ["Plane-wave PAW DFT, with waves that fade out about a cutoff of 510 eV and end at 561, the one k-point (¼, ¼, ¼) and 0.01 eV of Gaussian smearing. The meta-GGA r²SCAN and the screened hybrid HSE06 each relaxed all the atoms, at a fixed lattice. Each cell is a periodic stack of 200 to 350 atoms or so, and a charge's images are corrected for in a model of layered dielectrics. Each charge has the lowest form that a search found near that site with the charge kept at the defect. Where a level lies outside the stack's gap, one of its charges is only metastable, and may lie several eV over a form that gives its carrier to the bands. A layer's band edges are calculated apart, in the same functional on a k-mesh, and lined up by the potential at its inner atoms. They are the bulk material's, and lack a thin layer's confinement, though a monolayer's are those of the lone sheet. A crystal's have r²SCAN's shift from spin–orbit coupling, which nothing else has, and a glass's lie in the tails of its bands. Against 10 measured levels of dangling bonds at Si and SiC under SiO₂, HSE06 was 0.58 eV off on average (28% of the gap). That failed our check, as it did no better between like cases than predicting no change. On Si its +1/0 levels were on average 0.31 eV too low (28%), and its 0/−1 levels 0.13 eV too high (12%). On SiC those of a C adatom over a second-layer C, which may not be the measured centre, were 2.01 eV too high (62%). Against 46 measured levels of main-group defects in bulk crystals, placed in the middle of such stacks' channels, HSE06 gave a value for 43, and was 0.13 eV off on average (7% of the gap). That missed our marks, but beat predicting no change between like cases. Against 24 measured levels of transition metals placed likewise, HSE06 was 0.18 eV off on average (13% of the gap). That passed our check. Against 9 measured levels in insulators, which are less surely assigned, HSE06 gave a value for 7, and was 0.54 eV off on average (8% of the insulator's calculated gap), mostly too low. That missed our marks, but beat predicting no change between like cases. Against 36 measured valence offsets at insulators, HSE06 was 0.73 eV off on average (36% of their size), mostly too low. That missed our marks, but beat predicting no change between like cases. HSE06's isotropic hyperfine couplings were a median of 22% from 9 measured ones. That missed our marks, but beat predicting no change between like cases."], "members": [{"member": "in charge +3, 0.7 Å into the amorphous SiO₂ from interface 1, amorphous InGaZnO₄ under amorphous SiO₂; in charge +1, 0.6 Å into the amorphous SiO₂ from interface 1, amorphous InGaZnO₄ under amorphous SiO₂ (started beside O186)", "note": "In HSE06's charge +3 the stack has rebonded well beyond the defect, and an atom over 5 Å away has moved by over 1 Å. Its energy and levels include that rearrangement. A cell of twice the area moves HSE06's energy of charge +3 by +0.22 eV, so the values aren't converged to better than that.", "HSE06": 2.38, "HISS": 2.96, "TASK": 1.71, "r²SCAN": 1.58}, {"member": "in charge +3, 0.7 Å into the amorphous SiO₂ from interface 1, amorphous InGaZnO₄ under amorphous SiO₂; in charge +1, 0.6 Å into the amorphous SiO₂ from interface 1, amorphous InGaZnO₄ under amorphous SiO₂ (started beside O76)", "note": "In HSE06's charge +3 the stack has rebonded well beyond the defect, and an atom over 5 Å away has moved by over 1 Å. Its energy and levels include that rearrangement. A cell of twice the area moves HSE06's energy of charge +3 by +0.22 eV, so the values aren't converged to better than that.", "HSE06": 2.38, "HISS": 2.97, "TASK": 1.71, "r²SCAN": 1.61}, {"member": "in charge +3, 0.7 Å into the amorphous SiO₂ from interface 1, amorphous InGaZnO₄ under amorphous SiO₂; in charge +1, 0.6 Å into the amorphous SiO₂ from interface 1, amorphous InGaZnO₄ under amorphous SiO₂ (started beside O204)", "note": "In HSE06's charge +3 the stack has rebonded well beyond the defect, and an atom over 5 Å away has moved by over 1 Å. Its energy and levels include that rearrangement. A cell of twice the area moves HSE06's energy of charge +3 by +0.22 eV, so the values aren't converged to better than that.", "HSE06": 2.38, "HISS": 2.97, "TASK": 1.71, "r²SCAN": 1.61}, {"member": "in charge +3, 3.1 Å into the amorphous SiO₂ from interface 2, amorphous InGaZnO₄ over amorphous SiO₂; in charge +1, 3.7 Å into the amorphous SiO₂ from interface 2, amorphous InGaZnO₄ over amorphous SiO₂ (started beside O130)", "note": "Its own record counts from the other face of amorphous InGaZnO₄, whose edge differs by -0.05 eV in HSE06. In HSE06 these atoms have left their sites in the clean stack, by up to 1.7 Å: in charge +3, O91, Si172 and O189; in charge +2, O189. The energies and levels of such a charge include that rearrangement. In HSE06's charge +3 the stack has rebonded well beyond the defect, and an atom over 5 Å away has moved by over 1 Å. Its energy and levels include that rearrangement. In HSE06 the far atoms' potential fits the model of charge +3 poorly, so its correction is less sure.", "HSE06": 1.99, "HISS": 2.57, "TASK": 1.2, "r²SCAN": 1.08}], "agreement": {"margin": 0.05, "HISS against HSE06": {"on_each_member's_sign": {"agree": 4, "disagree": 0}, "on_each_pair's_order": {"agree": 3, "disagree": 0, "too_close_to_tell": 3}, "mean_difference": 0.585, "mean_absolute_difference_as_percent_of_the_mean_size": 25.6, "mean_absolute_difference_in_changes_between_members_as_percent_of_their_mean_size": 3.4}, "TASK against HSE06": {"on_each_member's_sign": {"agree": 4, "disagree": 0}, "on_each_pair's_order": {"agree": 3, "disagree": 0, "too_close_to_tell": 3}, "mean_difference": -0.7, "mean_absolute_difference_as_percent_of_the_mean_size": 30.7, "mean_absolute_difference_in_changes_between_members_as_percent_of_their_mean_size": 30.8}, "r²SCAN against HSE06": {"on_each_member's_sign": {"agree": 4, "disagree": 0}, "on_each_pair's_order": {"agree": 3, "disagree": 0, "too_close_to_tell": 3}, "mean_difference": -0.812, "mean_absolute_difference_as_percent_of_the_mean_size": 35.6, "mean_absolute_difference_in_changes_between_members_as_percent_of_their_mean_size": 38.5}}}, {"quantity": "the formation energy of charge +2, in eV, with atoms exchanged with their elements and the Fermi level at the valence edge of amorphous InGaZnO₄"}, {"quantity": "the level +3/+2, in eV over the valence edge of amorphous InGaZnO₄", "methods_and_checks": ["Plane-wave PAW DFT, with waves that fade out about a cutoff of 510 eV and end at 561, the one k-point (¼, ¼, ¼) and 0.01 eV of Gaussian smearing. The meta-GGA r²SCAN and the screened hybrid HSE06 each relaxed all the atoms, at a fixed lattice. Each cell is a periodic stack of 200 to 350 atoms or so, and a charge's images are corrected for in a model of layered dielectrics. Each charge has the lowest form that a search found near that site with the charge kept at the defect. Where a level lies outside the stack's gap, one of its charges is only metastable, and may lie several eV over a form that gives its carrier to the bands. A layer's band edges are calculated apart, in the same functional on a k-mesh, and lined up by the potential at its inner atoms. They are the bulk material's, and lack a thin layer's confinement, though a monolayer's are those of the lone sheet. A crystal's have r²SCAN's shift from spin–orbit coupling, which nothing else has, and a glass's lie in the tails of its bands. Against 10 measured levels of dangling bonds at Si and SiC under SiO₂, HSE06 was 0.58 eV off on average (28% of the gap). That failed our check, as it did no better between like cases than predicting no change. On Si its +1/0 levels were on average 0.31 eV too low (28%), and its 0/−1 levels 0.13 eV too high (12%). On SiC those of a C adatom over a second-layer C, which may not be the measured centre, were 2.01 eV too high (62%). Against 46 measured levels of main-group defects in bulk crystals, placed in the middle of such stacks' channels, HSE06 gave a value for 43, and was 0.13 eV off on average (7% of the gap). That missed our marks, but beat predicting no change between like cases. Against 24 measured levels of transition metals placed likewise, HSE06 was 0.18 eV off on average (13% of the gap). That passed our check. Against 9 measured levels in insulators, which are less surely assigned, HSE06 gave a value for 7, and was 0.54 eV off on average (8% of the insulator's calculated gap), mostly too low. That missed our marks, but beat predicting no change between like cases. Against 36 measured valence offsets at insulators, HSE06 was 0.73 eV off on average (36% of their size), mostly too low. That missed our marks, but beat predicting no change between like cases. HSE06's isotropic hyperfine couplings were a median of 22% from 9 measured ones. That missed our marks, but beat predicting no change between like cases."], "members": [{"member": "in charge +3, 0.7 Å into the amorphous SiO₂ from interface 1, amorphous InGaZnO₄ under amorphous SiO₂; in charge +2, 0.6 Å into the amorphous SiO₂ from interface 1, amorphous InGaZnO₄ under amorphous SiO₂ (started beside O186)", "note": "In HSE06 these two charges are never the lowest together. In HSE06's charge +3 the stack has rebonded well beyond the defect, and an atom over 5 Å away has moved by over 1 Å. Its energy and levels include that rearrangement. A cell of twice the area moves HSE06's energy of charge +3 by +0.22 eV, so the values aren't converged to better than that.", "HSE06": 3.03, "HISS": 3.63, "TASK": 2.28, "r²SCAN": 2.21}, {"member": "in charge +3, 0.7 Å into the amorphous SiO₂ from interface 1, amorphous InGaZnO₄ under amorphous SiO₂; in charge +2, 0.6 Å into the amorphous SiO₂ from interface 1, amorphous InGaZnO₄ under amorphous SiO₂ (started beside O76)", "note": "In HSE06 these two charges are never the lowest together. In HSE06's charge +3 the stack has rebonded well beyond the defect, and an atom over 5 Å away has moved by over 1 Å. Its energy and levels include that rearrangement. A cell of twice the area moves HSE06's energy of charge +3 by +0.22 eV, so the values aren't converged to better than that.", "HSE06": 3.04, "HISS": 3.63, "TASK": 2.28, "r²SCAN": 2.27}, {"member": "in charge +3, 0.7 Å into the amorphous SiO₂ from interface 1, amorphous InGaZnO₄ under amorphous SiO₂; in charge +2, 0.7 Å into the amorphous SiO₂ from interface 1, amorphous InGaZnO₄ under amorphous SiO₂ (started beside O204)", "note": "In HSE06 these two charges are never the lowest together. In HSE06's charge +3 the stack has rebonded well beyond the defect, and an atom over 5 Å away has moved by over 1 Å. Its energy and levels include that rearrangement. A cell of twice the area moves HSE06's energy of charge +3 by +0.22 eV, so the values aren't converged to better than that.", "HSE06": 3.04, "HISS": 3.63, "TASK": 2.28, "r²SCAN": 2.28}, {"member": "in charge +3, 3.1 Å into the amorphous SiO₂ from interface 2, amorphous InGaZnO₄ over amorphous SiO₂; in charge +2, 3.0 Å into the amorphous SiO₂ from interface 2, amorphous InGaZnO₄ over amorphous SiO₂ (started beside O130)", "note": "In HSE06 these two charges are never the lowest together. Its own record counts from the other face of amorphous InGaZnO₄, whose edge differs by -0.05 eV in HSE06. In HSE06 these atoms have left their sites in the clean stack, by up to 1.7 Å: in charge +3, O91, Si172 and O189; in charge +2, O189. The energies and levels of such a charge include that rearrangement. In HSE06's charge +3 the stack has rebonded well beyond the defect, and an atom over 5 Å away has moved by over 1 Å. Its energy and levels include that rearrangement. In HSE06 the far atoms' potential fits the model of charge +3 poorly, so its correction is less sure.", "HSE06": 2.35, "HISS": 2.81, "TASK": 1.73, "r²SCAN": 1.41}], "agreement": {"margin": 0.05, "HISS against HSE06": {"on_each_member's_sign": {"agree": 4, "disagree": 0}, "on_each_pair's_order": {"agree": 3, "disagree": 0, "too_close_to_tell": 3}, "mean_difference": 0.56, "mean_absolute_difference_as_percent_of_the_mean_size": 19.5, "mean_absolute_difference_in_changes_between_members_as_percent_of_their_mean_size": 20.2}, "TASK against HSE06": {"on_each_member's_sign": {"agree": 4, "disagree": 0}, "on_each_pair's_order": {"agree": 3, "disagree": 0, "too_close_to_tell": 3}, "mean_difference": -0.723, "mean_absolute_difference_as_percent_of_the_mean_size": 25.2, "mean_absolute_difference_in_changes_between_members_as_percent_of_their_mean_size": 20.7}, "r²SCAN against HSE06": {"on_each_member's_sign": {"agree": 4, "disagree": 0}, "on_each_pair's_order": {"agree": 3, "disagree": 0, "too_close_to_tell": 3}, "mean_difference": -0.823, "mean_absolute_difference_as_percent_of_the_mean_size": 28.7, "mean_absolute_difference_in_changes_between_members_as_percent_of_their_mean_size": 28.4}}}]}